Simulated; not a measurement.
{"formula": "MgAl2SiN4", "space_group": "I-42m", "property": "point defect", "of": {"defect": "Ti on Al's site"}, "method": {"name": "HSE06 supercell at one k-point, with the atoms held where r²SCAN left them after a search in PBEsol, and corrected for its size", "program": "VASP 6.6.1, with our DFT code for the band gap and the permittivities, and pydefect 0.10.1 for the correction"}, "notes": ["Charges from +1 to −3 were calculated, in a supercell of 80 atoms whose images lie 9.5 Å apart. There, at one mean-value k-point, away from Γ, VASP relaxed 19 defect structures with PBEsol, and then, with r²SCAN, the best at each charge that the defect held. A relaxation stops, often at its first step in the second functional, once it is predicted to gain under 4 meV more in the first or 8 meV in the second, and that gain is counted. One that runs out of steps may have up to 50 meV left. The size correction (after Kumagai and Oba) uses a static permittivity of 7.8 to 8.6 by axis.", "Where Ti has a partly filled d or f shell, its levels are less sure, since its structures and spins come from semilocal functionals, and a hybrid too can misplace such a shell.", "Only the nearest neighbours are listed, so longer bonds may be left out.", "The remaining notes are on the crystal's structure and ground state.", "The gap in r²SCAN is typically 20 to 30% too narrow, by our tests."], "caution": "Some of these results are doubtful; see the notes after them.", "values": {"host_band_gap_eV": 4.48, "stable_charges": [1, 0], "further_charges_may_be_stable": true, "transition_levels": [{"charges": "+1/0", "above_valence_band_eV": 3.4, "below_conduction_band_eV": 1.08}]}, "structure": {"cell": {"a": 4.466, "c": 8.417}, "sites": [["Mg", "2a", 0, 0, 0], ["Al", "4d", 0, 0.5, 0.25], ["Si", "2b", 0, 0, 0.5], ["N", "8i", 0.2211, 0.2211, 0.3737]], "relaxed_in": "r²SCAN", "starting_structure": "a calculated one from the Alexandria database"}, "ground_state": {"method": "r²SCAN", "program": "our DFT code", "energy_above_hull_meV_per_atom": 43, "magnetic_order": "none"}, "notes_on_the_results": {"notes": ["VASP then ran HSE06 on two of the defect's structures and on the perfect cell, with the atoms held. Those are the states that were stable in r²SCAN or might become so, with any other spin that lay lowest in PBEsol but that neither of the two could hold, and the hybrid hasn't tested any other charge. The valence-band top is the perfect cell's highest level, moved by r²SCAN's step from its k-point to the true top, and the gap of 4.5 eV is HSE06's by our DFT code.", "As the Fermi level rises through the gap, the defect's charge goes from +1 to 0. (+1/0) lies 3.40 eV above the valence-band top and 1.08 eV below the conduction-band bottom. No negative state was found to be stable in the gap (but no starting structure put a second electron into the first one's distortion).", "Counting from the valence-band top, the study from r²SCAN's energies, in the same gap, has (+1/0) at 2.97 eV. That study's energy at a charge of 0 isn't plain r²SCAN's, whose self-interaction tends to spread a carrier. The trapped electron's energy is taken from its orbital, as calculated in the same structure without that carrier. Not all of that study's levels are settled.", "At a charge of +1, it has 4 N at 1.92 Å, where Al had 4 N at 1.90 Å. At a charge of 0, with one unpaired electron and 95% of the atoms' spin on one Ti, it has 4 N at 2.01 Å, where Al had 4 N at 1.90 Å.", "With self-interaction taken out, the study in r²SCAN traps an electron 1.51 eV from the conduction-band bottom, at a charge of 0. Methods can differ by half an eV or more on such a carrier, even on one structure.", "HSE06 often makes so wide a gap too narrow, by a few tenths of an eV or, in the widest, by over 2 eV, so levels may lie further from one edge or both than is given, and one just inside the true gap may be missed."], "on_the_method": {"known_error": "Twenty donors' levels were 0.13 eV from measured ones on average, but the eight deeper than 0.1 eV were 0.3 off and the worst 1.2."}}, "run_times": {"this_property": ["Our DFT code, r²SCAN single point (8 atoms, 5×5×5 k-mesh): 6 s on 4 vCPUs (AMD EPYC).", "Our DFT code, HSE06 single point with band energies (8 atoms, 75 k-points, bands at 4 k-points): 20 s on 16 vCPUs (AMD EPYC).", "Our DFT code, r²SCAN single point with band energies (8 atoms, 245 k-points, bands at 4 k-points): 7 s on 4 vCPUs (AMD EPYC).", "Our DFT code, r²SCAN DFPT Γ-point phonons, permittivity and Born charges with their ground state (8 atoms, 5×5×5 k-mesh, further k-points of its own for the field's response): 16 s on 4 vCPUs (Intel Xeon 6975P-C).", "pydefect, finite-size charge corrections, 31 runs: 2 to 3 s each on 4 vCPUs (AMD EPYC), summing to 73 s.", "Its runs, timed or not, include those on the perfect crystal, and the semilocal search for the defect's structures."]}}